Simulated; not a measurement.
{"formula": "FeCo5", "space_group": "P-3m1", "property": "orbital make-up of the electronic states", "method": {"name": "r²SCAN, with Löwdin's projections of the states", "program": "our DFT code", "known_error": "In our tests on 61 crystals, our DFT code and VASP agreed within 0.05 eV on a centre and 1 point on a share nine times in ten, but another choice of orbitals often changes a share by 10 to 60% of itself, and typically moves a centre by 0.1 eV, or by 0.3 for an early metal's d and 0.7 for a metal's p."}, "notes": ["Our DFT code projects the states on free atoms' orbitals, made orthogonal by Löwdin's method, and our own script averages over energy, so counts and shares are approximate.", "A shell's centre is the mean energy of the middle 80% of its filled states, over all its element's atoms, and its marks are the means around their 10% and 90% points. Its count includes its share of the bonds, so a formally empty shell has one too.", "Energies are from the Fermi level, and states are counted down to −12 eV. A shell may have gaps between its marks, so its centre is a mean and needn't be a level. Weight in a distant band can pull a mark far out, and the centre too.", "Densities of states are of both spins, and are converged to about 5%, except beside narrow peaks and in dips. Those at the Fermi level are averaged over about 0.1 eV, so beside a steep edge they take in its tail.", "The rest of the states lies in shells that aren't named, such as most elements' outer s, or in no orbital, as between the atoms. Most metals' empty p shells aren't projected on, so their neighbours' counts and shares take in part of that weight.", "The remaining notes are on the crystal's structure and ground state.", "r²SCAN puts the magnetic metals Cr, Fe and Co too low in energy beside many of their compounds, so one that has been made can seem unstable, most of all where that element is among its competing phases.", "r²SCAN can give a metal moments that are too large, or that the real one lacks, and can choose the wrong order."], "structure": {"cell": {"a": 3.972, "c": 4.878}, "sites": [["Fe", "1a", 0, 0, 0], ["Co", "1b", 0, 0, 0.5], ["Co", "2d", "1/3", "2/3", 0.1655], ["Co", "2d", "1/3", "2/3", 0.6614]], "relaxed_in": "r²SCAN", "starting_structure": "a calculated one from the Alexandria database"}, "values": {"filled_shells": {"Fe 3d": {"electrons_per_atom": 6.7, "centre_eV": -3.33, "lower_mark_eV": -5.4, "upper_mark_eV": -1.5}, "Co 3d": {"electrons_per_atom": 7.7, "centre_eV": -3.21, "lower_mark_eV": -5.3, "upper_mark_eV": -1.4}}, "states_at_the_fermi_level_per_eV_per_atom": 0.77, "mean_states_per_eV_per_atom_in_ranges_from_the_fermi_level": {"−1.5 to 0 eV": 0.5, "−0.3 to 0 eV": 0.76, "0 to 0.3 eV": 0.88, "0 to 1.5 eV": 1.2}, "shares_at_the_fermi_level_percent": {"Co 3d": 79, "Fe 3d": 8, "the rest": 13}, "states_at_the_fermi_level_per_eV_per_atom_of_its_element": {"Fe 3d": 0.37, "Co 3d": 0.73}}, "ground_state": {"method": "r²SCAN", "program": "our DFT code", "energy_above_hull_meV_per_atom": 9, "magnetic_order": "ferromagnetic"}, "notes_on_the_results": {"notes": ["Within 1.5 eV of the Fermi level the density of states, per eV and atom and averaged over about 0.1 eV, is highest (1.59) at +0.70 eV. Within 1.5 eV of the Fermi level it is lowest (0.21) at −0.85 eV."]}, "run_times": {"this_property": ["Our DFT code, r²SCAN single point with density of states (6 atoms, 700 k-points, 5,054-point k-mesh for the density of states, spin-polarised): 28 s on 16 vCPUs (Intel Xeon)."]}}